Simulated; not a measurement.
{"formula": "ScNi4Al", "space_group": "F-43m", "property": "electric field gradients and quadrupole couplings", "method": {"name": "r²SCAN", "program": "our DFT code", "known_error": "In our tests on 74 crystals, 83 quadrupole couplings of various elements lay typically 10% from the measured ones, and within 25% four times in five, though small ones can be far off."}, "notes": ["The gradients are for atoms at rest. Vzz is the tensor's principal value of largest size. A coupling is the size of eQVzz/h, for the isotope's tabulated quadrupole moment Q (Stone, IAEA, INDC(NDS)-0833, 2021).", "The gradient at Ni is less sure than the known error says. In our repeats of gradients over 0.3 × 10²¹ V/m² that passed our other checks, our DFT code's and VASP's sizes differed by over a quarter at 17 of 48 sites of Ni and 12 of 44 of Ir, against 4% of all others."], "values": {"sites": {"Sc": {"Vzz_1e21_V_per_m2": 0.0}, "Ni": {"Vzz_1e21_V_per_m2": -4.13, "asymmetry": 0.0, "Vzz_axis": "along ⟨111⟩", "isotope": "61Ni", "quadrupole_coupling_size_MHz": 16.2, "highest_NQR_line_MHz": 8.09}, "Al": {"Vzz_1e21_V_per_m2": 0.0}}}, "structure": {"cell": {"a": 6.705}, "sites": [["Sc", "4a", 0, 0, 0], ["Ni", "16e", 0.6241, 0.6241, 0.6241], ["Al", "4c", 0.25, 0.25, 0.25]], "relaxed_in": "r²SCAN", "starting_structure": "a calculated one from the Alexandria database"}, "ground_state": {"method": "r²SCAN", "program": "our DFT code", "energy_above_hull_meV_per_atom": 32, "magnetic_order": "none"}, "notes_on_the_results": {"notes": ["Among the atoms of Ni, Vzz lies along 4 different directions.", "By Löwdin's projections, Ni's d orbitals hold 8.86 electrons, and dxy + dx²−y² − (dxz + dyz)/2 − dz² is +0.06, with z along the axis of Vzz. These counts move charge from anions to cations, so they compare only between sites with like neighbours, and to about 0.03 electron. A positive imbalance makes Vzz more positive, but uneven p orbitals, which aren't counted, often outweigh it."]}, "run_times": {"this_property": ["Our DFT code, r²SCAN single point with electric field gradients, 2 runs (6 atoms): 15 s (14×14×14 k-mesh) and 22 s (17×17×17 k-mesh) on 4 vCPUs (AMD EPYC).", "Our DFT code, r²SCAN single point (6 atoms, 11×11×11 k-mesh): 10 s on 4 vCPUs (AMD EPYC).", "Together these used 3.1 vCPU-minutes."]}}